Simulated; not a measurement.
{"formula": "Rb2CrSnF6", "space_group": "C2/m", "property": "band gap", "method": {"name": "HSE06, without phonons or spin–orbit coupling, but for the values that name the coupling", "program": "dft", "known_error": "In our tests on 44 magnetic insulators of 3d metals, HSE06 missed the measured gap, mostly an edge of absorption, by 0.7 eV on average, and was usually too wide."}, "notes": ["Whether the gap is direct is judged in the zone of the magnetic cell, which is twice as large as the crystal's primitive cell and folds its bands.", "Excitations within a partly filled d shell can absorb light far below this gap.", "That is with the moments along c, and is only an estimate, since a magnet's band edges may be other states in the two methods.", "The remaining notes are on the crystal's structure and ground state.", "r²SCAN+U can choose the wrong magnetic order, or give one to a crystal that really has none."], "values": {"band_gap_eV": 3.26, "gap_type": "indirect", "least_direct_gap_eV": 3.38, "band_gap_with_spin_orbit_eV": 3.24, "sizes_of_the_largest_moments_within_atomic_spheres_μB": {"Cr": 3.14}}, "structure": {"cell": {"a": 11.065, "b": 6.097, "c": 6.206, "beta": 122.59}, "sites": [["Rb", "4i", 0.2538, 0, 0.7614], ["Cr", "2a", 0, 0, 0], ["Sn", "2d", 0, 0.5, 0.5], ["F", "4i", 0.2522, 0, 0.2957], ["F", "8j", 0.0262, 0.2313, 0.8006]], "relaxed_in": "r²SCAN+U (U = 1 eV on Cr)", "starting_structure": "a calculated one from the Alexandria database"}, "ground_state": {"method": "r²SCAN+U", "program": "dft", "energy_above_hull_meV_per_atom": 160, "band_gap_eV": 1.83, "band_gap_with_spin_orbit_eV": 1.81, "magnetic_order": "antiferromagnetic"}, "notes_on_the_results": {"notes": ["The gap with spin–orbit coupling is HSE06's, less the 0.02 eV that the coupling takes from the gap in r²SCAN+U on this structure."]}, "run_times": {"this_property": ["HSE06 single point with band energies (20 atoms, 24 k-points, bands at 5 k-points, spin-polarised): 50 s on 16 vCPUs (Intel Xeon)."]}}